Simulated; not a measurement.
{"material": "Cu(111) on V-ended V₂AlC(0001) (211 MAX structure)", "family": "metal films on conducting carbides and nitrides", "design": {"metal": "Cu(111)", "substrate": "V2AlC(0001):V"}, "interface": "Cu(111) on V-ended V₂AlC(0001) (211 MAX structure)", "metal_structure": "fcc", "model": "A clean film on a clean face, at 0 K. It is strained to a common cell with at least six of its atoms to a layer, and never to a smaller one or a multiple of that, even where the two lattices match, so it usually meets the face at many different sites. The work of adhesion is the work to part them, or twice the metal's surface energy if that is less. The contact angle follows from it by the Young–Dupré equation.", "method": "r²SCAN+rVV10 with PAW at 450 eV, in the DFT code. The learned potential PET-MAD searched for the face's reconstruction and the film's placing, and DFT relaxed the lowest that it found, with the ceramic's lower half held and the film's outer layers rigid. There is no dipole correction. Each material's crystal and surface energy, and an insulator's band edges, were calculated once beforehand, and aren't among this design's timed runs.", "check_against_measurements": {"summary": "The work of adhesion was compared with published wetting, mostly read at second hand (Samsonov 1980, Xiao 1996, Nicholas 1998, Frage 2002, and others). Nearly all is of liquid drops, whose works were divided by 0.78, the median ratio of the liquids' measured tensions to the calculated surface energies. Only six pairs on these crystals were scored, too few for a verdict. Changes between Ag, Cu, Co and Ni on TiN were 0.89 J/m² off, against 1.68 for predicting none. The one change of substrate was 2.7 J/m² off, against a single doubtful angle for Co on ZrN, so the least change is supported only for a change of metal. On TiN and TiC, Ag, Cu, Co and Sn came out 0.5 to 1.2 J/m² too high. Pairs that reacted in the laboratory or were disputed were left out, though some are allowed here, such as Co on TiC. The angle was not scored, and the height is unchecked. Those six are all on the rock salt structure. Two that were found later, Cu on Mo₂C and Ag on Ti₂SnC, were missed by 0.1 and 0.2 J/m². The second was calculated to wet fully, so its value is just twice silver's surface energy. The other structures are unchecked, as are films of Sb, Bi and compounds.", "properties": {"work of adhesion": {"bar": "missed, with an error in a change of 1.30 J/m² where at most 0.45 was allowed, on 4 independent changes where 8 were needed", "least_change_taken_as_resolved": "1.5 J/m²"}}}, "warnings": ["This face's ending names its highest atoms, or an ionic crystal's highest cation, which needn't make up its whole outer plane."], "work_of_adhesion_J_per_m2": 3.71, "work_to_part_J_per_m2": 4.27, "work_to_part_before_sides_relax_J_per_m2": 4.45, "work_to_part_by_PET_MAD_J_per_m2": 3.92, "given_back_as_sides_relax_J_per_m2": {"film": 0.12, "ceramic": 0.06}, "contact_angle_degrees": 0, "metal_surface_energy_J_per_m2": 1.85, "ceramic_surface_energy_mean_of_both_faces_J_per_m2": 2.72, "first_layer_above_highest_ceramic_atom_angstrom": 2.18, "first_layer_to_nearest_ceramic_atom": {"Cu–Al": {"least_angstrom": 6.67, "mean_angstrom": 6.69, "film_atoms": 9, "film_atoms_near_the_least": 9, "near_means_within_angstrom": 0.35}, "Cu–V": {"least_angstrom": 2.4, "mean_angstrom": 2.5, "film_atoms": 9, "film_atoms_near_the_least": 9, "near_means_within_angstrom": 0.35}, "Cu–C": {"least_angstrom": 3.32, "mean_angstrom": 3.44, "film_atoms": 9, "film_atoms_near_the_least": 9, "near_means_within_angstrom": 0.35}}, "in_the_top_angstrom_of_a_cell_of_the_bare_face": "1 V", "area_angstrom2": 50.3, "film_principal_strains": [0.0087, 0.0087], "angle_as_laid_between_film_shortest_in_plane_bond_and_face_shortest_repeat_degrees": 19.1, "k_mesh": [4, 4, 1], "crystals": ["V₂AlC is indexed in P63/mmc, with a = 2.880 Å, c = 13.098 Å, as DFT relaxed it. It started from the Materials Project's entry mp-1025497, which PET-MAD relaxed first."], "structure_relaxed_by_PET_MAD": {"cell_angstrom": [[-5.76, -4.988, 0.0], [1.44, -7.482, 0.0], [0.0, 0.0, 30.426]], "elements": ["Al", "Al", "Al", "Al", "Al", "Al", "Al", "V", "V", "V", "V", "V", "V", "V", "C", "C", "C", "C", "C", "C", "C", "V", "V", "V", "V", "V", "V", "V", "Al", "Al", "Al", "Al", "Al", "Al", "Al", "V", "V", "V", "V", "V", "V", "V", "C", "C", "C", "C", "C", "C", "C", "V", "V", "V", "V", "V", "V", "V", "Cu", "Cu", "Cu", "Cu", "Cu", "Cu", "Cu", "Cu", "Cu", "Cu", "Cu", "Cu", "Cu", "Cu", "Cu", "Cu", "Cu", "Cu", "Cu", "Cu", "Cu", "Cu", "Cu", "Cu", "Cu", "Cu", "Cu", "Cu", "Cu", "Cu", "Cu", "Cu", "Cu", "Cu", "Cu", "Cu"], "positions_angstrom": [[-2.879, -8.315, 5.5], [-4.319, -5.821, 5.5], [-1.439, -5.821, 5.5], [-2.879, -3.327, 5.5], [0.001, -3.327, 5.5], [0.001, -8.315, 5.5], [-4.319, -10.809, 5.5], [-1.44, -9.145, 7.651], [-2.88, -6.651, 7.651], [-0.0, -6.651, 7.651], [-1.44, -4.157, 7.651], [-4.32, -9.145, 7.651], [-0.0, -1.663, 7.651], [-4.32, -4.157, 7.651], [-2.88, -9.977, 8.779], [-4.32, -7.482, 8.779], [-1.44, -7.482, 8.779], [-2.88, -4.988, 8.779], [-0.0, -4.988, 8.779], [-1.44, -2.494, 8.779], [-0.0, -0.0, 8.779], [-2.88, -8.314, 9.905], [-4.32, -5.82, 9.905], [-1.44, -5.82, 9.905], [-2.88, -3.326, 9.905], [0.0, -3.326, 9.905], [0.0, -8.314, 9.905], [-4.32, -10.808, 9.905], [-1.436, -9.146, 12.077], [-2.885, -6.652, 12.075], [-0.004, -6.658, 12.077], [-1.442, -4.162, 12.075], [-4.322, -9.148, 12.074], [-0.005, -1.66, 12.077], [-4.32, -4.156, 12.075], [-2.869, -8.315, 14.254], [-4.331, -5.811, 14.258], [-1.447, -5.837, 14.258], [-2.866, -3.328, 14.257], [-0.008, -3.324, 14.254], [0.001, -8.317, 14.277], [-4.324, -10.822, 14.256], [-2.886, -9.984, 15.369], [-4.314, -7.488, 15.365], [-1.448, -7.51, 15.422], [-2.882, -4.993, 15.399], [-0.004, -4.985, 15.371], [-1.415, -2.492, 15.42], [-0.018, 0.015, 15.428], [-1.451, -9.216, 16.513], [-2.898, -6.66, 16.508], [-0.056, -6.608, 16.513], [-1.436, -4.17, 16.506], [-4.32, -9.145, 16.486], [0.066, -1.648, 16.513], [-4.314, -4.143, 16.508], [-5.166, -11.979, 18.817], [-5.774, -9.394, 18.691], [-5.008, -14.469, 18.8], [-3.406, -10.226, 18.692], [-3.898, -7.753, 18.695], [-2.888, -12.86, 18.7], [-7.263, -13.375, 18.798], [-7.62, -10.961, 18.696], [-6.884, -16.02, 18.69], [-5.809, -13.278, 20.856], [-6.257, -10.797, 20.802], [-5.344, -15.819, 20.826], [-3.829, -11.61, 20.835], [-4.359, -9.121, 20.799], [-3.434, -14.123, 20.801], [-7.719, -14.911, 20.796], [-8.235, -12.4, 20.831], [-7.243, -17.433, 20.788], [-6.281, -14.66, 22.87], [-6.761, -12.166, 22.87], [-7.241, -9.671, 22.87], [-4.361, -12.997, 22.87], [-4.841, -10.503, 22.87], [-5.321, -8.009, 22.87], [-2.442, -11.334, 22.87], [-2.922, -8.84, 22.87], [-3.402, -6.346, 22.87], [-5.321, -11.888, 24.926], [-5.801, -9.394, 24.926], [-4.841, -14.382, 24.926], [-3.402, -10.226, 24.926], [-3.882, -7.732, 24.926], [-2.922, -12.72, 24.926], [-7.241, -13.551, 24.926], [-7.721, -11.057, 24.926], [-6.761, -16.045, 24.926]]}, "structure_relaxed_by_DFT": {"cell_angstrom": [[-5.76, -4.988, 0.0], [1.44, -7.482, 0.0], [0.0, 0.0, 30.426]], "elements": ["Al", "Al", "Al", "Al", "Al", "Al", "Al", "V", "V", "V", "V", "V", "V", "V", "C", "C", "C", "C", "C", "C", "C", "V", "V", "V", "V", "V", "V", "V", "Al", "Al", "Al", "Al", "Al", "Al", "Al", "V", "V", "V", "V", "V", "V", "V", "C", "C", "C", "C", "C", "C", "C", "V", "V", "V", "V", "V", "V", "V", "Cu", "Cu", "Cu", "Cu", "Cu", "Cu", "Cu", "Cu", "Cu", "Cu", "Cu", "Cu", "Cu", "Cu", "Cu", "Cu", "Cu", "Cu", "Cu", "Cu", "Cu", "Cu", "Cu", "Cu", "Cu", "Cu", "Cu", "Cu", "Cu", "Cu", "Cu", "Cu", "Cu", "Cu", "Cu", "Cu"], "positions_angstrom": [[-2.879, -8.315, 5.5], [-4.319, -5.821, 5.5], [-1.439, -5.821, 5.5], [-2.879, -3.327, 5.5], [0.001, -3.327, 5.5], [0.001, -8.315, 5.5], [-4.319, -10.809, 5.5], [-1.44, -9.145, 7.651], [-2.88, -6.651, 7.651], [-0.0, -6.651, 7.651], [-1.44, -4.157, 7.651], [-4.32, -9.145, 7.651], [-0.0, -1.663, 7.651], [-4.32, -4.157, 7.651], [-2.88, -9.977, 8.779], [-4.32, -7.482, 8.779], [-1.44, -7.482, 8.779], [-2.88, -4.988, 8.779], [-0.0, -4.988, 8.779], [-1.44, -2.494, 8.779], [-0.0, -0.0, 8.779], [-2.88, -8.314, 9.905], [-4.32, -5.82, 9.905], [-1.44, -5.82, 9.905], [-2.88, -3.326, 9.905], [0.0, -3.326, 9.905], [0.0, -8.314, 9.905], [-4.32, -10.808, 9.905], [-1.433, -9.144, 12.061], [-2.884, -6.65, 12.058], [-0.003, -6.658, 12.061], [-1.44, -4.161, 12.057], [-4.32, -9.147, 12.058], [-0.005, -1.658, 12.061], [-4.319, -4.155, 12.058], [-2.87, -8.314, 14.22], [-4.328, -5.811, 14.222], [-1.449, -5.832, 14.222], [-2.872, -3.33, 14.22], [-0.012, -3.323, 14.218], [-0.002, -8.316, 14.246], [-4.325, -10.822, 14.221], [-2.885, -9.978, 15.33], [-4.319, -7.489, 15.323], [-1.45, -7.507, 15.382], [-2.884, -4.991, 15.361], [-0.002, -4.988, 15.33], [-1.418, -2.492, 15.377], [-0.019, 0.014, 15.387], [-1.447, -9.219, 16.46], [-2.902, -6.658, 16.451], [-0.061, -6.609, 16.462], [-1.435, -4.169, 16.45], [-4.324, -9.146, 16.421], [0.067, -1.646, 16.46], [-4.318, -4.14, 16.451], [-5.155, -11.986, 18.738], [-5.769, -9.406, 18.604], [-5.024, -14.476, 18.716], [-3.398, -10.22, 18.605], [-3.912, -7.755, 18.604], [-2.883, -12.872, 18.61], [-7.266, -13.364, 18.718], [-7.612, -10.959, 18.608], [-6.893, -16.024, 18.6], [-5.81, -13.277, 20.762], [-6.256, -10.796, 20.701], [-5.342, -15.821, 20.716], [-3.826, -11.61, 20.725], [-4.359, -9.124, 20.697], [-3.434, -14.124, 20.697], [-7.72, -14.914, 20.696], [-8.239, -12.4, 20.72], [-7.242, -17.434, 20.679], [-6.281, -14.656, 22.748], [-6.761, -12.162, 22.748], [-7.241, -9.668, 22.748], [-4.361, -12.994, 22.748], [-4.841, -10.499, 22.748], [-5.321, -8.005, 22.748], [-2.441, -11.331, 22.748], [-2.921, -8.837, 22.748], [-3.401, -6.342, 22.748], [-5.321, -11.885, 24.804], [-5.801, -9.391, 24.804], [-4.841, -14.379, 24.804], [-3.401, -10.222, 24.804], [-3.881, -7.728, 24.804], [-2.921, -12.716, 24.804], [-7.241, -13.548, 24.804], [-7.721, -11.054, 24.804], [-6.761, -16.042, 24.804]]}, "work_of_adhesion_is_capped": "The calculated work to part is larger than the metal's own work of cohesion, so the work of adhesion is the latter. The work to part is the interface's, and a margin of under about 0.1 J/m² doesn't settle which would break first.", "run_times": ["search of a film's placings with PET-MAD (92 atoms): 34 s on 16 vCPUs (Intel Xeon).", "r²SCAN+rVV10 relaxation of a slab, 5 runs (36 to 92 atoms): 48 to 168 s each on 16 vCPUs (AMD EPYC, Intel Xeon)."]}